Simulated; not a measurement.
{"formula": "Ag2In2Se3S", "space_group": "C2", "property": "point defect", "of": {"defect": "Ag vacancy"}, "method": {"name": "r²SCAN+rVV10 supercell at one k-point, searched from several starting structures in PBEsol, corrected for its size, and set against HSE06's band edges", "program": "VASP 6.6.1, with our DFT code for the band edges and the permittivity, and pydefect 0.10.1 for the correction", "known_error": "This sort of defect wasn't checked systematically, but donors' levels deeper than 0.1 eV were 0.4 eV from measured ones on average, and anion vacancies' 0.6 eV; formation energies were 0.5 eV off for Schottky and Frenkel pairs, nearly all in halides, and a like calculation of neutral oxygen vacancies was 0.8 eV off."}, "notes": ["Charges from +1 to −1 were calculated, in a supercell of 48 atoms whose images lie 11.3 Å apart. There, at one mean-value k-point, away from Γ, VASP relaxed six defect structures with PBEsol, and then, with r²SCAN+rVV10, the best at each charge that the defect held. A relaxation stops, often at its first step in the second functional, once it is predicted to gain under 4 meV more in the first or 8 meV in the second, and that gain is counted. One that runs out of steps may have up to 50 meV left. The size correction (after Kumagai and Oba) uses a static permittivity of 10.5 to 11.5 by axis.", "The remaining notes are on the crystal's structure and ground state.", "r²SCAN+rVV10 puts Cu's and Ag's filled d levels too high, so such a compound's gap is typically 0.6 to 1.1 eV too narrow, and can close."], "values": {"host_band_gap_eV": 1.17, "stable_charges": [0, -1], "transition_levels": [{"charges": "0/-1", "above_valence_band_eV": 0.04, "below_conduction_band_eV": 1.12, "kind": "shallow acceptor"}], "formation_energy_with_fermi_level_at_valence_band_top_eV": {"0": 1.09, "-1": 1.14}, "formation_energy_with_fermi_level_in_mid_gap_eV": 0.56, "growth_for_these_energies": {"favours_the_defect": "most", "chemical_potentials_from_elements_at_0_K_eV": {"Ag": -0.16}, "in_equilibrium_with": ["solid AgIn₅S₈ from the Materials Project", "solid AgInSe₂ from the Materials Project", "solid AgSe₂ (structure by analogy)"]}, "opposite_growth": {"chemical_potentials_from_elements_at_0_K_eV": {"Ag": 0.0}, "in_equilibrium_with": ["elemental Ag"], "adds_to_formation_energy_eV": 0.16}}, "structure": {"cell": {"a": 13.032, "b": 6.131, "c": 5.966, "beta": 117.44}, "sites": [["Ag", "4c", 0.1118, 0, 0.8065], ["In", "4c", 0.1266, 0.5084, 0.3721], ["Se", "2a", 0, 0.7637, 0], ["Se", "4c", 0.2403, 0.2386, 0.2365], ["S", "2b", 0, 0.292, 0.5]], "relaxed_in": "r²SCAN+rVV10", "starting_structure": "a calculated one, made by putting other elements into a structure from the Materials Project or the Crystallography Open Database and relaxing it with the learned potential PET-OMat"}, "ground_state": {"method": "r²SCAN+rVV10", "program": "our DFT code", "energy_above_hull_meV_per_atom": 2, "magnetic_order": "none"}, "notes_on_the_results": {"notes": ["Aligned by the mean electrostatic potential, HSE06's valence-band top lies 0.36 eV below r²SCAN+rVV10's, and its conduction-band bottom 0.22 eV above r²SCAN+rVV10's, whose gap is 0.58 eV with the supercell's settings. Unless it is said below, a deep level stays put while those edges move, so its depth changes by that edge's shift.", "The level (0/−1) is shallow: no deeper state of its hole was found by a search that began in PBEsol, and a hydrogen-like model with a calculated band mass of 0.39 free-electron masses binds it by roughly 0.045 eV.", "At a charge of −1, its nearest S (at first 2.49 Å away) moves about 0.2 Å inwards, and its 3 nearest Se (at first 2.61 to 2.75 Å away) move about 0.25 Å inwards.", "These energies put the crystal 2 meV per atom above its competing phases of other formulas, which is within the functional's error, so it is taken as level with them, which narrows the chemical potentials' range or fixes them.", "With the Fermi level less than 0.03 eV below the conduction-band bottom its energy is below zero, so it would form until it had pushed the Fermi level back."]}, "run_times": {"this_property": ["Our DFT code, r²SCAN single point, 2 runs (8 atoms): 6 s (50 k-points) and 24 s (200 k-points) on 4 vCPUs (AMD EPYC).", "Our DFT code, r²SCAN single point with band energies (8 atoms, 135 k-points, bands at 179 k-points): 15 s on 16 vCPUs (AMD EPYC).", "Our DFT code, r²SCAN single point with band energies, 2 runs (8 atoms): 18 s (135 k-points, bands at 5 k-points) and 23 s (5×5×5 k-mesh, bands at 4 k-points) on 4 vCPUs (AMD EPYC).", "Our DFT code, HSE06 single point (8 atoms, 75 k-points): 78 s on 16 vCPUs (AMD EPYC).", "Our DFT code, r²SCAN DFPT Γ-point phonons, permittivity and Born charges with their ground state (8 atoms, 200 k-points, further k-points of its own for the field's response): 2.3 min on 16 vCPUs (AMD EPYC).", "pydefect, finite-size charge corrections, 5 runs: 2 to 3 s each on 4 vCPUs (AMD EPYC), summing to 13 s.", "Its runs, timed or not, include those on the perfect crystal, and any on an element, but not those behind its hull of competing phases."]}}